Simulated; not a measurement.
{"material": "YGe on AlGaN₂(10-10)", "family": "contacts to nitride semiconductors", "design": {"semiconductor": "AlGaN2", "face": "(10-10)", "contact": "YGe"}, "name": "YGe on AlGaN₂(10-10)", "semiconductor": "AlGaN2", "semiconductor_face": "(10-10)", "contact": "YGe", "contact_structure": "CrB type", "contact_space_group": "Cmcm", "spin": "none, so any magnetic order is left out", "terminating_element": null, "segregated_element": null, "method": "Periodic cells of alternating semiconductor and contact, each with two interfaces and its own orientation of the contact, which takes the strain. The learned potential PET-MAD chose each cell's endings and arrangement. Our DFT code then relaxed all but the semiconductor's middle in r²SCAN (PAW, 480 eV). A barrier joins r²SCAN's Fermi level to the bulk's HSE06 band edges through the electrostatic potential in that middle, with spin–orbit coupling in the valence edge. It is the named face's, and the interface energy is the mean of that face's and the opposite one's. The interface energy is against the bulk semiconductor and the strained contact, whose strain energy is the learned potential's, at the chemical potentials given, which are in the middle of any range that is left free, and against the pure element for any added atoms. That with no reservoir has each cell at the potentials that favour it least, of those that the two crystals allow with the difference between the two mixed elements held as given. A relaxation has settled once its forces are under 0.12 eV/Å and the next step promises under 0.03 eV, or once they are under 0.35 eV/Å and two steps have gained under 0.03 eV.", "check_against_measurements": {"summary": "This method failed its comparison with measurements on such contacts. Against published electron barriers of 13 contacts on GaN and AlN, it was 1.16 eV off (root mean square), though studies of n-type and p-type layers differ by more than that among themselves. Within one study, the difference between two contacts was 1.00 eV off, which is worse than the 0.42 eV of predicting none. AlGaN₂, BN, most compounds and interface energies are unchecked. That comparison came before the search was made to favour stoichiometric faces, and a rerun of most of its cases was still worse than predicting none. The calculated gaps of GaN and AlN are 3.15 and 5.61 eV, against a measured 3.43 (Liu et al., MRS Proceedings) and 6.02 (Physical Review B 82, 075208, 2010). So these values are this method's, and aren't known to be a real contact's.", "properties": {}}, "notes": ["with one cell, the barrier is that of the arrangement found, and another search could give a different one", "this face is nonpolar, but the ordered crystal's two sides differ, so the barrier is one side's, and is rough, as the potential's slope in the semiconductor's middle is followed in a straight line to the face", "every interface is clean and at 0 K; the search lets the outer 3 to 4 Å of each crystal mix, which for a reactive metal can take up most or all of the contact, as that may be only 11 Å thick", "the search is short and can miss the lowest arrangement, and the barriers have no image lowering or band bending", "the k-mesh is shifted to leave out the zone's centre, so states at a band's very edge aren't sampled; a negative barrier means that the Fermi level lies in the band, and its size is rough", "VASP supplied the band edges' small steps from the k-mesh to the true extrema, and the spin–orbit shift", "the two mixed elements' chemical potentials differ as the energies of formation of AlN and GaN do, or as nearly as the contact allows", "in choosing the cells, any more or less N than a stoichiometric face has was priced at whichever end of the semiconductor's range of chemical potentials favours it least", "AlGaN₂ is an ordered crystal, which stands for the alloy with equal parts"], "electron_barrier_eV": 1.51, "hole_barrier_eV": 2.68, "hse06_band_gap_eV": 4.18, "interface_energy_J_per_m2": 0.93, "interface_energy_with_no_reservoir_J_per_m2": 1.13, "values_are": "means over the cells", "cells_without_a_result": 0, "barrier_standard_error_eV": 0.27, "barrier_standard_error_is": "from the 0.27 eV by which such a contact's cells usually scatter", "chemical_potentials_against_the_elements_eV": {"Al": -2.6, "Ga": -0.65, "N": -0.65, "Y": -1.0, "Ge": -1.0}, "cells": [{"contact_face": "(001)", "contact_strains_percent": [-2.2, -5.0], "area_angstrom2": 64.1, "formula": "Al36Ga36Ge20N73Y21", "electron_barrier_eV": 1.51, "hole_barrier_eV": 2.68, "interface_energy_J_per_m2": 0.93, "rough_electron_barrier_at_the_opposite_face_eV": 1.24, "k_mesh": [4, 4, 1], "largest_force_eV_per_angstrom": 0.098, "relaxation_settled": true, "thickest_mixed_layer_angstrom": 0.1, "contact_atoms": 41, "contact_atoms_over_3.6_angstrom_from_the_semiconductors": 27, "structure_from_the_learned_potential": {"lattice_angstrom": [[6.291, 5.098, 0.0], [-6.291, 5.098, 0.0], [-2.126, -2.921, 39.321]], "species": ["Ge", "Y", "Ge", "Ge", "Y", "Y", "Ge", "Ge", "N", "Y", "Y", "Y", "N", "Al", "N", "Al", "N", "N", "Al", "Al", "N", "N", "Ga", "Ga", "N", "N", "Ga", "Ga", "Al", "Al", "N", "N", "N", "N", "Al", "Al", "N", "N", "N", "N", "Ga", "Ga", "Ga", "Ga", "Al", "N", "Al", "N", "Al", "N", "Al", "N", "Ga", "N", "Ga", "N", "Ga", "N", "Ga", "N", "Al", "N", "Al", "N", "Al", "N", "Al", "N", "Ga", "N", "Ga", "N", "Ga", "N", "Ga", "N", "Al", "N", "Al", "N", "Al", "N", "Al", "N", "Ga", "N", "Ga", "N", "Ga", "N", "Ga", "N", "Al", "N", "Al", "N", "Al", "N", "Al", "N", "Ga", "N", "Ga", "N", "Ga", "N", "Ga", "N", "Al", "N", "Al", "N", "Al", "N", "Al", "N", "Ga", "N", "Ga", "N", "Ga", "N", "Ga", "N", "Al", "Al", "Al", "Al", "N", "N", "N", "N", "N", "Ga", "N", "N", "N", "Ga", "Ga", "Ga", "Al", "Al", "Al", "N", "Al", "N", "N", "N", "N", "N", "N", "N", "Ga", "Ga", "Ga", "Ga", "Y", "Y", "Y", "Ge", "Ge", "Ge", "Ge", "Ge", "Ge", "Y", "Y", "Y", "Y", "Y", "Y", "Ge", "Ge", "Ge", "Y", "Y", "Y", "Ge", "Ge", "Ge", "Y", "Y", "Y", "Ge", "Ge", "Ge"], "cartesian_positions_angstrom": [[0.039, 7.499, -15.598], [-6.259, 5.162, -15.546], [2.24, 2.284, -15.448], [-2.169, 2.281, -15.449], [1.862, 5.136, -15.214], [-1.759, 5.138, -15.175], [-4.15, 5.686, -13.582], [4.216, 5.695, -13.566], [-0.001, 5.078, -13.501], [0.042, 2.78, -13.44], [1.965, 7.876, -13.258], [-1.903, 7.873, -13.241], [-0.002, 8.274, -11.574], [0.002, 5.06, -11.54], [3.199, 3.213, -11.358], [-0.003, 10.166, -11.328], [-3.198, 3.218, -11.352], [0.003, 3.183, -11.289], [-3.178, 5.082, -11.25], [3.179, 5.077, -11.251], [1.546, 5.687, -10.539], [-1.544, 5.688, -10.537], [-1.596, 2.542, -10.464], [1.6, 2.542, -10.459], [-4.748, 5.668, -10.398], [4.746, 5.667, -10.394], [1.526, 7.644, -10.392], [-1.53, 7.642, -10.384], [1.561, 5.088, -8.644], [-1.559, 5.086, -8.643], [-1.586, 3.203, -8.647], [1.587, 3.204, -8.646], [1.547, 8.303, -8.618], [-1.549, 8.304, -8.613], [-4.731, 5.102, -8.574], [4.731, 5.103, -8.571], [0.0, 5.668, -7.744], [-3.131, 5.674, -7.74], [3.13, 5.675, -7.738], [0.0, 0.588, -7.693], [-0.0, 2.555, -7.725], [3.148, 7.641, -7.713], [-3.148, 7.64, -7.711], [0.001, 7.624, -7.679], [0.001, 5.1, -5.895], [-0.0, 3.212, -5.916], [-3.14, 5.105, -5.895], [-3.148, 3.212, -5.914], [3.141, 5.106, -5.895], [3.147, 3.212, -5.913], [0.001, 0.011, -5.876], [-0.0, 8.311, -5.898], [-1.573, 2.55, -4.994], [4.718, 5.681, -4.994], [1.573, 7.647, -4.994], [1.573, 5.681, -4.994], [1.573, 2.55, -4.994], [-4.718, 5.681, -4.994], [-1.573, 7.647, -4.994], [-1.573, 5.681, -4.994], [1.573, 5.109, -3.178], [1.573, 3.217, -3.178], [-1.573, 5.109, -3.178], [-1.573, 3.217, -3.178], [4.718, 5.109, -3.178], [-1.573, 8.314, -3.178], [-4.718, 5.109, -3.178], [1.573, 8.314, -3.178], [0.0, 2.55, -2.27], [0.0, 0.584, -2.27], [-3.145, 2.55, -2.27], [3.145, 5.681, -2.27], [3.145, 2.55, -2.27], [-3.145, 5.681, -2.27], [0.0, 7.647, -2.27], [0.0, 5.681, -2.27], [3.145, 5.109, -0.454], [3.145, 3.217, -0.454], [0.0, 5.109, -0.454], [0.0, 3.217, -0.454], [0.0, 0.012, -0.454], [0.0, 8.314, -0.454], [-3.145, 5.109, -0.454], [-3.145, 3.217, -0.454], [1.573, 2.55, 0.454], [-4.718, 5.681, 0.454], [-1.573, 2.55, 0.454], [4.718, 5.681, 0.454], [-1.573, 7.647, 0.454], [-1.573, 5.681, 0.454], [1.573, 7.647, 0.454], [1.573, 5.681, 0.454], [4.718, 5.109, 2.27], [-1.573, 8.314, 2.27], [1.573, 5.109, 2.27], [1.573, 3.217, 2.27], [-4.718, 5.109, 2.27], [1.573, 8.314, 2.27], [-1.573, 5.109, 2.27], [-1.573, 3.217, 2.27], [3.145, 2.55, 3.178], [-3.145, 5.681, 3.178], [0.0, 2.55, 3.178], [0.0, 0.584, 3.178], [0.0, 7.647, 3.178], [0.0, 5.681, 3.178], [-3.145, 2.55, 3.178], [3.145, 5.681, 3.178], [0.0, 0.012, 4.994], [0.0, 8.314, 4.994], [3.145, 5.109, 4.994], [3.145, 3.217, 4.994], [-3.145, 5.109, 4.994], [-3.145, 3.217, 4.994], [0.0, 5.109, 4.994], [0.0, 3.217, 4.994], [-1.574, 7.651, 5.889], [-1.575, 5.685, 5.896], [1.573, 2.55, 5.898], [-4.718, 5.686, 5.911], [1.575, 7.651, 5.889], [1.574, 5.685, 5.896], [-1.573, 2.55, 5.898], [4.717, 5.686, 5.911], [-1.578, 5.105, 7.686], [1.579, 5.105, 7.687], [-4.715, 5.115, 7.718], [4.717, 5.115, 7.718], [-1.58, 8.319, 7.718], [1.58, 8.319, 7.718], [1.574, 3.211, 7.745], [-1.574, 3.211, 7.745], [-0.0, 5.691, 8.565], [0.001, 7.66, 8.586], [-3.128, 5.681, 8.624], [3.128, 5.681, 8.624], [0.0, 0.581, 8.638], [-3.133, 7.644, 8.626], [3.134, 7.643, 8.626], [0.001, 2.53, 8.628], [0.001, 5.117, 10.324], [-3.104, 5.115, 10.425], [3.107, 5.115, 10.426], [0.001, 8.314, 10.419], [0.001, 10.211, 10.462], [3.178, 3.216, 10.495], [-3.176, 3.216, 10.496], [0.001, 3.226, 10.506], [4.686, 5.698, 11.303], [-4.685, 5.698, 11.303], [1.515, 5.663, 11.352], [-1.515, 5.663, 11.353], [-1.531, 7.591, 11.346], [1.533, 7.591, 11.345], [1.592, 2.548, 11.375], [-1.59, 2.547, 11.376], [0.004, 5.12, 13.219], [-4.162, 5.157, 13.442], [4.178, 5.156, 13.445], [0.008, 8.093, 13.617], [2.09, 2.926, 13.829], [-2.076, 2.921, 13.831], [0.006, 9.684, 15.567], [-2.042, 4.624, 15.588], [2.058, 4.618, 15.603], [-2.076, 7.428, 15.699], [2.093, 7.427, 15.701], [0.008, 2.324, 15.764], [-4.185, 5.08, 17.73], [0.012, 5.094, 17.748], [4.197, 5.076, 17.743], [2.103, 2.824, 17.776], [0.014, 7.925, 17.767], [-2.095, 2.826, 17.776], [2.126, 7.329, 19.779], [-0.016, 2.23, 19.776], [-2.088, 7.336, 19.761], [2.101, 4.481, 19.782], [0.009, 9.578, 19.774], [-2.093, 4.507, 19.708], [-4.17, 5.04, 21.775], [-0.01, 5.043, 21.771], [4.201, 5.03, 21.81], [2.049, 2.79, 21.803], [0.059, 7.895, 21.802], [-2.09, 2.76, 21.872]]}, "structure_relaxed_in_r2scan": {"lattice_angstrom": [[6.291, 5.098, 0.0], [-6.291, 5.098, 0.0], [-2.268, -2.885, 39.329]], "species": ["Ge", "Y", "Ge", "Ge", "Y", "Y", "Ge", "Ge", "N", "Y", "Y", "Y", "N", "Al", "N", "Al", "N", "N", "Al", "Al", "N", "N", "Ga", "Ga", "N", "N", "Ga", "Ga", "Al", "Al", "N", "N", "N", "N", "Al", "Al", "N", "N", "N", "N", "Ga", "Ga", "Ga", "Ga", "Al", "N", "Al", "N", "Al", "N", "Al", "N", "Ga", "N", "Ga", "N", "Ga", "N", "Ga", "N", "Al", "N", "Al", "N", "Al", "N", "Al", "N", "Ga", "N", "Ga", "N", "Ga", "N", "Ga", "N", "Al", "N", "Al", "N", "Al", "N", "Al", "N", "Ga", "N", "Ga", "N", "Ga", "N", "Ga", "N", "Al", "N", "Al", "N", "Al", "N", "Al", "N", "Ga", "N", "Ga", "N", "Ga", "N", "Ga", "N", "Al", "N", "Al", "N", "Al", "N", "Al", "N", "Ga", "N", "Ga", "N", "Ga", "N", "Ga", "N", "Al", "Al", "Al", "Al", "N", "N", "N", "N", "N", "Ga", "N", "N", "N", "Ga", "Ga", "Ga", "Al", "Al", "Al", "N", "Al", "N", "N", "N", "N", "N", "N", "N", "Ga", "Ga", "Ga", "Ga", "Y", "Y", "Y", "Ge", "Ge", "Ge", "Ge", "Ge", "Ge", "Y", "Y", "Y", "Y", "Y", "Y", "Ge", "Ge", "Ge", "Y", "Y", "Y", "Ge", "Ge", "Ge", "Y", "Y", "Y", "Ge", "Ge", "Ge"], "cartesian_positions_angstrom": [[0.246, 7.4, -15.659], [-6.166, 5.064, -15.524], [2.362, 2.225, -15.439], [-1.994, 2.252, -15.456], [2.256, 5.08, -15.6], [-1.707, 5.109, -15.242], [-4.139, 5.631, -13.591], [4.299, 5.625, -13.576], [-0.442, 5.249, -13.33], [0.102, 2.951, -13.506], [2.164, 7.81, -13.341], [-1.696, 7.634, -13.2], [-0.018, 8.291, -11.515], [-0.078, 5.085, -11.461], [3.218, 3.217, -11.372], [-0.023, 10.19, -11.354], [-3.197, 3.232, -11.336], [0.013, 3.198, -11.306], [-3.202, 5.098, -11.268], [3.184, 5.076, -11.286], [1.54, 5.694, -10.535], [-1.596, 5.717, -10.463], [-1.59, 2.55, -10.486], [1.608, 2.551, -10.49], [-4.768, 5.682, -10.392], [4.732, 5.682, -10.379], [1.517, 7.662, -10.426], [-1.551, 7.682, -10.355], [1.559, 5.101, -8.665], [-1.581, 5.098, -8.634], [-1.585, 3.212, -8.642], [1.585, 3.214, -8.648], [1.545, 8.309, -8.617], [-1.559, 8.325, -8.574], [-4.742, 5.112, -8.591], [4.723, 5.125, -8.578], [-0.004, 5.676, -7.736], [-3.148, 5.682, -7.72], [3.121, 5.686, -7.728], [-0.005, 0.599, -7.684], [-0.0, 2.562, -7.738], [3.142, 7.65, -7.727], [-3.16, 7.647, -7.71], [0.002, 7.634, -7.683], [0.001, 5.102, -5.905], [0.001, 3.212, -5.912], [-3.144, 5.105, -5.899], [-3.148, 3.211, -5.909], [3.139, 5.11, -5.903], [3.145, 3.215, -5.902], [-0.0, 0.014, -5.884], [0.001, 8.313, -5.888], [-1.573, 2.55, -4.994], [4.718, 5.681, -4.994], [1.573, 7.647, -4.994], [1.573, 5.681, -4.994], [1.573, 2.55, -4.994], [-4.718, 5.681, -4.994], [-1.573, 7.647, -4.994], [-1.573, 5.681, -4.994], [1.573, 5.109, -3.178], [1.573, 3.217, -3.178], [-1.573, 5.109, -3.178], [-1.573, 3.217, -3.178], [4.718, 5.109, -3.178], [-1.573, 8.314, -3.178], [-4.718, 5.109, -3.178], [1.573, 8.314, -3.178], [0.0, 2.55, -2.27], [0.0, 0.584, -2.27], [-3.145, 2.55, -2.27], [3.145, 5.681, -2.27], [3.145, 2.55, -2.27], [-3.145, 5.681, -2.27], [0.0, 7.647, -2.27], [0.0, 5.681, -2.27], [3.145, 5.109, -0.454], [3.145, 3.217, -0.454], [0.0, 5.109, -0.454], [0.0, 3.217, -0.454], [0.0, 0.012, -0.454], [0.0, 8.314, -0.454], [-3.145, 5.109, -0.454], [-3.145, 3.217, -0.454], [1.573, 2.55, 0.454], [-4.718, 5.681, 0.454], [-1.573, 2.55, 0.454], [4.718, 5.681, 0.454], [-1.573, 7.647, 0.454], [-1.573, 5.681, 0.454], [1.573, 7.647, 0.454], [1.573, 5.681, 0.454], [4.718, 5.109, 2.27], [-1.573, 8.314, 2.27], [1.573, 5.109, 2.27], [1.573, 3.217, 2.27], [-4.718, 5.109, 2.27], [1.573, 8.314, 2.27], [-1.573, 5.109, 2.27], [-1.573, 3.217, 2.27], [3.145, 2.55, 3.178], [-3.145, 5.681, 3.178], [0.0, 2.55, 3.178], [0.0, 0.584, 3.178], [0.0, 7.647, 3.178], [0.0, 5.681, 3.178], [-3.145, 2.55, 3.178], [3.145, 5.681, 3.178], [0.0, 0.012, 4.994], [0.0, 8.314, 4.994], [3.145, 5.109, 4.994], [3.145, 3.217, 4.994], [-3.145, 5.109, 4.994], [-3.145, 3.217, 4.994], [0.0, 5.109, 4.994], [0.0, 3.217, 4.994], [-1.576, 7.651, 5.897], [-1.575, 5.687, 5.886], [1.573, 2.551, 5.91], [-4.718, 5.689, 5.901], [1.576, 7.651, 5.897], [1.575, 5.687, 5.886], [-1.573, 2.551, 5.91], [4.718, 5.689, 5.901], [-1.58, 5.11, 7.688], [1.58, 5.111, 7.689], [-4.718, 5.122, 7.72], [4.718, 5.122, 7.72], [-1.582, 8.325, 7.708], [1.582, 8.324, 7.709], [1.574, 3.215, 7.746], [-1.574, 3.215, 7.746], [-0.0, 5.699, 8.545], [-0.0, 7.666, 8.59], [-3.13, 5.692, 8.606], [3.131, 5.692, 8.607], [0.0, 0.594, 8.626], [-3.13, 7.652, 8.645], [3.131, 7.651, 8.645], [0.0, 2.54, 8.655], [-0.0, 5.136, 10.32], [-3.106, 5.13, 10.423], [3.106, 5.13, 10.426], [-0.0, 8.328, 10.391], [0.0, 10.221, 10.466], [3.182, 3.228, 10.49], [-3.181, 3.229, 10.489], [0.0, 3.239, 10.514], [4.685, 5.707, 11.286], [-4.683, 5.71, 11.285], [1.515, 5.685, 11.315], [-1.516, 5.684, 11.318], [-1.515, 7.611, 11.369], [1.516, 7.611, 11.366], [1.601, 2.557, 11.395], [-1.6, 2.555, 11.397], [0.001, 5.1, 13.207], [-4.152, 5.143, 13.429], [4.174, 5.141, 13.437], [0.012, 8.055, 13.583], [2.102, 2.912, 13.816], [-2.088, 2.904, 13.815], [0.016, 9.67, 15.529], [-2.027, 4.632, 15.557], [2.053, 4.619, 15.59], [-2.078, 7.408, 15.694], [2.098, 7.407, 15.694], [0.007, 2.297, 15.758], [-4.182, 5.037, 17.681], [0.011, 5.048, 17.724], [4.203, 5.051, 17.708], [2.113, 2.763, 17.753], [0.015, 7.873, 17.773], [-2.099, 2.767, 17.784], [2.12, 7.319, 19.765], [-0.0, 2.217, 19.749], [-2.087, 7.331, 19.727], [2.116, 4.502, 19.734], [0.015, 9.584, 19.743], [-2.087, 4.509, 19.674], [-4.159, 4.982, 21.758], [0.015, 5.014, 21.717], [4.198, 4.981, 21.8], [2.1, 2.719, 21.713], [0.029, 7.872, 21.776], [-2.094, 2.706, 21.815]]}}], "notes_on_the_results": {"notes": ["the search could add or remove atoms at the chemical potentials given, as if from a reservoir, and the interface energy includes what that gained; had the two crystals been their only source, with pure elements left over or the alloy's proportions shifted, the same cells would give 1.13 J/m², or less if those elements reacted in turn"]}, "run_times": ["structure search with the learned potential PET-MAD (186 atoms): 473 s on 16 vCPUs (AMD EPYC).", "r²SCAN relaxation in our DFT code (186 atoms): 371 s on 16 vCPUs (Intel Xeon).", "r²SCAN single point in our DFT code (186 atoms): 1,183 s on 16 vCPUs (Intel Xeon)."]}